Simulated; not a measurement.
{"formula": "OsS2", "space_group": "Pa-3", "property": "Seebeck coefficient against doping and temperature", "of": {"carriers": "electrons"}, "method": {"name": "Boltzmann equation at a constant relaxation time, on r²SCAN's bands with spin–orbit coupling", "program": "The DFT code and BoltzTraP2 26.3.1", "known_error": "In our tests on six undoped semimetals at 300 K, it had the wrong sign in four, and missed the measured coefficients by 9 to 177 μV/K. In later tests with the DFT code on ScAs and WSi₂, whose bands overlap by over 1 eV, it had the right signs, and missed their small coefficients by up to 7 μV/K. In our tests on 18 doped crystals with gaps under 1 eV in r²SCAN, it missed 76 measured coefficients by 24 μV/K in the median, and nine in ten by under 100."}, "notes": ["BoltzTraP2 interpolated the bands from 90 k-points that symmetry leaves distinct, and misses further points near the edges by about 2 meV.", "The undoped values hang on the gap, and the coefficient above all on the assumption that electrons and holes have the same relaxation time.", "Each mass is that of one parabolic band with as many electrons and the same conductivity or Seebeck coefficient. Those are of the electrons alone, and count the undoped crystal's own among them.", "While one sign of carrier conducts, the coefficient depends on how the relaxation time changes with energy, and not on its length. The second set of values has scattering in proportion to the density of states, which in doped crystals missed measurements by more, nearly always falling short, and sometimes had the wrong sign.", "Doping only moves the Fermi level in the static crystal's bands, which is crude at 10²¹ per cm³. Phonon drag and polarons are left out, and whether the crystal can be so doped or so heated isn't calculated.", "The remaining notes are on the crystal's structure and ground state.", "The ground state's two gaps alone don't show whether spin–orbit coupling has inverted the bands."], "caution": "Some of these results are doubtful; see the notes after them.", "structure": {"cell": {"a": 5.639}, "sites": [["Os", "4a", 0, 0, 0], ["S", "8c", 0.385, 0.385, 0.385]], "relaxed_in": "r²SCAN", "starting_structure": "a measured one from the Crystallography Open Database"}, "values": {"net_doping_per_cm3": [1e+18, 1e+19, 1e+20, 1e+21], "seebeck_coefficient_microvolt_per_K": {"300 K": [-101, -114, -38, null], "600 K": [-88, -92, -73, null], "900 K": [-85, -87, -88, null]}, "seebeck_coefficient_with_scattering_by_density_of_states_microvolt_per_K": {"300 K": [-126, -86, -18, null], "600 K": [-88, -82, -39, null], "900 K": [-76, -74, -53, null]}, "conductivity_over_relaxation_time_1e18_per_ohm_m_s": {"300 K": [0.7, 1.2, 8.9, null], "600 K": [3.3, 3.5, 8.8, null], "900 K": [6.9, 7.1, 10, null]}, "undoped_seebeck_coefficient_microvolt_per_K": {"300 K": -95, "600 K": -87, "900 K": -85}, "undoped_seebeck_coefficient_with_scattering_by_density_of_states_microvolt_per_K": {"300 K": -131, "600 K": -88, "900 K": -76}, "undoped_conductivity_over_relaxation_time_1e18_per_ohm_m_s": {"300 K": 0.66, "600 K": 3.2, "900 K": 6.8}, "undoped_carriers_of_each_sign_per_cm3": {"300 K": 5.3e+18, "600 K": 3.1e+19, "900 K": 7.3e+19}, "fermi_level_above_the_conduction_band_bottom_eV": {"300 K": [0.03, 0.07, 0.28, null], "600 K": [0.12, 0.13, 0.27, null], "900 K": [0.2, 0.21, 0.29, null]}, "conductivity_mass_in_electron_masses": {"300 K": [0.26, 0.26, 0.32, null], "600 K": [0.29, 0.29, 0.32, null], "900 K": [0.32, 0.32, 0.34, null]}, "seebeck_mass_in_electron_masses": {"300 K": [0.24, 0.25, 0.28, null], "600 K": [0.26, 0.26, 0.28, null], "900 K": [0.28, 0.28, 0.29, null]}, "highest_power_factor_over_relaxation_time_1e10_W_per_m_K2_s": {"300 K": 1.8, "600 K": 4.8, "900 K": 8.5}, "doping_at_that_power_factor_per_cm3": {"300 K": 2e+19, "600 K": 8e+19, "900 K": 2e+20}, "seebeck_coefficient_at_that_power_factor_microvolt_per_K": {"300 K": -94, "600 K": -80, "900 K": -78}, "with_a_coefficient_of_at_least_100_microvolt_per_K": {"highest_power_factor_over_relaxation_time_1e10_W_per_m_K2_s": {"300 K": 1.8}, "doping_at_that_power_factor_per_cm3": {"300 K": 2e+19}, "seebeck_coefficient_at_that_power_factor_microvolt_per_K": {"300 K": -101}}, "gap_of_these_bands_eV": 0.07}, "ground_state": {"method": "r²SCAN", "program": "dft", "energy_above_hull_meV_per_atom": 0, "magnetic_order": "none"}, "notes_on_the_results": {"notes": ["The undoped crystal's own electrons and holes change the coefficient by 10 μV/K or more up to 10¹⁹ per cm³ at 300 K, up to 10¹⁹ at 600 K and up to 10²⁰ at 900 K, and the second set's often at heavier doping and lower temperature too. Those values hang on the gap, and on giving electrons and holes the same relaxation time. r²SCAN usually makes a gap too narrow. HSE06 gives these bands a gap of 0.67 eV.", "The bands have a gap of 0.07 eV, against a gap of 0.14 eV without spin–orbit coupling. A narrow gap or an overlap can change much with the method, and these results with it.", "Within 0.3 eV of their bottom, the conduction bands have minima at Γ (one valley).", "A null Seebeck coefficient at one doping is where the Fermi level would lie over 0.5 eV beyond the gap, which wasn't calculated.", "The highest power factor is sought among the dopings of 10¹⁷ to 10²¹ per cm³ that give the coefficient the carriers' own sign, and leave the Fermi level within 0.5 eV of the gap. At 300, 600 and 900 K its coefficient is under 100 μV/K in size, so the carriers' own conduction of heat would leave a poor thermoelectric.", "The remaining notes are on the crystal's structure and ground state.", "Learned potentials relaxed some other structures of this formula and put them higher, and DFT didn't calculate them, so one may still be lower.", "In r²SCAN, a gap as narrow as this crystal's is often half the real one, or less."]}, "run_times": {"this_property": ["r²SCAN+SOC single point with band energies, 3 runs (12 atoms, 5×5×5 k-mesh): from 6 s (bands at 20 k-points) to 13 s (bands at 84 k-points) on 16 vCPUs (AMD EPYC), summing to 27 s.", "BoltzTraP2, band interpolation and Boltzmann transport (12 atoms, 9 bands, 90 irreducible k-points): 5 s on 4 vCPUs (AMD EPYC).", "BoltzTraP2, band interpolation and search for valleys (12 atoms, 9 bands, 90 irreducible k-points): 2 s on 4 vCPUs (AMD EPYC).", "Together these used 7.7 vCPU-minutes."]}}